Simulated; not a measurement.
{"film": "Rh", "face": "Rh(111)", "precursor": "Rh(acac)(cod)", "co_reactants": ["AlH3(N(CH3)3)"], "abbreviations": {"Hacac": "acetylacetone (enol), C5H8O2", "acac": "acetylacetonate, C5H7O2", "cod": "1,5-cyclooctadiene, C8H12"}, "about": "A calculated cycle of thermal atomic layer deposition (ALD), in growth on one face of the film itself, so it says nothing of nucleation on another material. Its values are calculated, and use a measurement only where they say so. The precursor and the process may never have been tried, and volatility wasn't calculated. * marks an adsorbed species, (g) a gas and (s) a solid. Formulas show which atoms are joined, and no multiple bonds.", "caveat": "In rev-vdW-DF2's tests of this slab with Cl, CO and an adatom, a finer k-mesh than the energies' moved an energy of adsorption by up to 0.01 eV (0.6%), a wider cell (where the site was the same) by 0.04 eV (2.1%), and more held layers by 0.06 eV (3.0%), where the percentages are of those energies' mean size. The clean slab has no moment in rev-vdW-DF2, but r²SCAN+rVV10 has a magnetic state that is 3 meV an atom lower, which isn't used.", "series": ["Thermal ALD on Rh(111) with AlH3(N(CH3)3), in which the metal's precursor changes", "Thermal ALD on Rh(111) from Rh(acac)(cod), in which the co-reactant changes", "Thermal ALD from Rh(acac)(cod) and AlH3(N(CH3)3), in which the film or its face changes"], "conditions": "Rh(acac)(cod) at 10 Pa for 2 s, then AlH3(N(CH3)3) at 100 Pa for 10 s, each followed by 5 s in vacuum.", "method": {"slab": "The slab was cut from the crystal at rev-vdW-DF2's lattice (a = 3.811 Å), and is 6.6 Å thick, with its lowest 50% of atoms held.", "dft": "Plane-wave PAW DFT in our DFT code. Each adsorbed fragment and each step was calculated alone on a slab about 11 to 14 Å wide. Learned potentials proposed poses and paths, and rev-vdW-DF2 gave the structures and the adsorbates' harmonic vibrations. r²SCAN+rVV10, optB88-vdW and RPBE are single points on those. optB88-vdW is close kin to rev-vdW-DF2, so their agreement shows little. RPBE has no dispersion, and can leave a molecule unbound on those structures, which acts as a false barrier to its landing, so its kinetics means little for bulky precursors.", "network": "The steps were listed by rule: the loss of each ligand, the scissions of small fragments, chosen transfers of H and of ligands, and the ways to volatile products. A step outside that list may be faster. A metal complex or silane that any of our cycles doses is taken only in the pose in which it lands, even where a step makes it on the face. Some have a form that is lower by 0.2 to about 2 eV, so such a step can be far too slow. A larger ligand breaks down only by the one or two routes that a rough search with the learned potential PET-MAD found easiest, and takes H in one order. That choice matters: for one Ru precursor, adding other cycles' carbon fragments cut the growth 7 to 600 times, and the precursor's own deposition thousands of times. The co-reactant by itself runs on all this cycle's steps, which depend on the precursor's ligands, so its own deposit, and whether growth counts as self-limited, can differ greatly between cycles on one face.", "rates": "Harmonic transition-state theory, on the adsorbates' own modes less a saddle's lowest, with those under 50 cm⁻¹ raised to that, and ideal gases with their full entropy. There's no tunnelling, and equivalent paths count once. Diffusion and a molecule's landing in its adsorbed state are assumed to have no barrier. An atom joins or leaves a solid, with no barrier, as a bare adatom. On a flat face a lone one usually lies well above the solid, so the last ligand may leave more easily at a real step or island. A metal atom can also do so with one of the face's O, as at a kink, and in a further run with one halogen. Either can give etching, which may or may not be real. Where DFT's layers of a compound film's own elements, or of Al or Zn, gather into islands, atoms also pass straight between those and the solids, which can speed etching as well as growth, though a step's values are a lone adatom's. Other atoms first have to leave theirs.", "simulation": "Our own mean-field rate equations, with 15 sites a nm² and nothing fitted to measurements, ran from the clean face for up to 100 cycles. Residues can go on building up for thousands, so even a growth that isn't marked as still changing may later fall, or stop. By-products never return, one with a metal, Si or B but no C or H leaves no faster than its vapour pressure in that functional allows (where it isn't also a reactant, and the calculated solids and 100 Pa of O2 can make it up; RPBE's is often many powers of ten above the others', and can give false etching), and the face keeps its structure. In a cycle, residues stay on top and block the face, and a solid that their chemical potentials favour is only noted. The precursor was also run by itself, on the steps that all its cycles on this face share, and once more with its metal's carbides, nitrides, oxides and phosphides free to grow and one atomic layer of the film within reach. Any carbon of its own can also become graphite, with no barrier, in a third such run, and in no other. In those three its own O, and its N except on a nitride, are crowded as its other fragments are. No other solid has a surface of its own, so the model can miss the growth of an oxide that ends a real window. The cycles ended sooner only where they repeated exactly, or were very slow to integrate. Any others are marked as still changing if their deposit varied by over 5% plus 0.005 atoms a nm² in the last 30, unless they swing. A swing's mean can depend on the time steps. Bare foreign adatoms that are under 1e-20 a site name no solid, unless the face also holds islands of them, or bare carbon chains.", "crowding": "A fragment's binding weakens as in DFT's layers of it, or of one with the same two or more atoms other than H, and steeply beyond the densest, which a small cell can make too sharp for a large ligand. Any other, and NH3, is raised by the layer's spreading pressure times its van der Waals footprint, and if it's volatile by at most its binding. Any attraction in DFT's layers is left out, unless single atoms gather into islands. A gas with a calculated vapour pressure counts as volatile above 1e-4 Pa, a sharp switch that can itself start or stop the growth. Only this cycle's own layers lend their curves, so another cycle on this face may crowd the same fragment differently. A molecule that may lie on top of the layer takes almost no room, so one that evaporates slowly can pile up past a layer. A metal complex's saddle is raised as its reactants are, and any other by the mean of its two sides. There are no hydrogen bonds between unlike species, so NH3 and H2O are hindered too much. In 5678 of our rev-vdW-DF2 calculations of a fragment or a saddle in a layer of another, made after this rule was chosen, the mean rise was 0.52 eV, and 0.80 eV by this rule, whose mean error was 0.50 eV (77% of the rises' mean size). 40% of those layers were of O, CO, Cl or F, and 75% on pure metals. A full layer can jam, since a step's products need their whole size in it, which can give a false lack of growth. Growth can be very sensitive to those sizes: making one residue 7% smaller cut one cycle's a hundredfold, and giving fragments that differ only in H their own sizes, in place of one, moved some onsets by over 200 K, in several functionals alike. The model also assumes that H crowds only H, that bare metal atoms crowd only each other, that a co-reactant's own O, N, halogen, Si, B, Al or Zn species crowd only each other (but for O beside a halide or oxide precursor), and that all the rest crowd each other. In DFT's layers those groups do crowd each other. The assumption stands in for a real layer's defects and for reactions on top of it, so the groups' amounts can add up to more than a real face holds. One further run has a single group. Where a layer was calculated in two cells, and its lone fragment binds more strongly in the wider one than in the narrower, that gain counts as part of the crowding here, also for the fragments that take its curve, and so isn't in the printed steps. Once off its Al, the alane's amine is crowded with the precursor's residues, on its own layer's curve, but is raised by at most its binding."}, "checks_against_measurements": ["This model missed our pass mark against published processes (70% of each outcome right, and temperatures within 50 K, better than guessing their median and 75% in order). So did an earlier version, whose cases guided its changes. It ran at its own doses, on flat faces, and is fitted to no case, but wasn't built blind to any. Growth counted, self-limited or not, at any temperature that the paper tried, unless one foreign solid stayed favoured. The figures are rev-vdW-DF2's. Its new cases are too few for a pass. Of 6 processes that grew the metal, it grew it in 3, but all of those are just old cases with one more dose. In 6 that grew an oxide or a nitride, it grew no metal, but nothing else either. For 7 precursors, its temperatures of decomposition were a mean 219 K from the published ones (42% of the absolute temperature; +162 K with its sign), or 120 K (23%; +40 K) if their carbon can become graphite, against 85 K for guessing their median. Many of the published ones are only upper bounds, and one is disputed. On the old cases, which are no test of the changes, it grew the metal in 19 of the 24 that did (RPBE in 4, and rev-vdW-DF2 in 2 if every adsorbate crowds every other), and wrongly in 3 of the 11 that didn't. It was off by 78 K (16%; +58 K) in 18 lowest reported temperatures of growth, against 47 K for guessing, and by 267 K (50%; +255 K) in 8 of decomposition, or 126 K (24%; +37 K) with graphite, against 86 K. Temperatures outside 50 to 650 °C count as those ends, and without graphite 9 of the 15 precursors didn't decompose below 650 °C. Most of the processes that grew the metal burn the ligands of Ru, Rh or Ir, and none confirms the model's growth from a chloride, or of a silicide or an aluminide.", "Against the tabulated enthalpies of 26 whole reactions of 12 precursors (halides, carbonyls and RuO₄), for each molecule of precursor, the mean absolute error was 1.57 eV (47% of the mean size) in rev-vdW-DF2, 1.59 (47%) in r²SCAN+rVV10, 1.94 (57%) in optB88-vdW and 1.76 (52%) in RPBE. Every one was too far uphill in every method, so the methods' spread doesn't show this error. VASP repeated three of them in all but RPBE, and was a further 0.05 to 0.36 eV uphill (2% to 13% of the error). In rev-vdW-DF2, 93 differences between them of over 0.3 eV (5.1 on average) were 15% off, and 95% had the right sign. So rev-vdW-DF2 missed our pass mark (0.5 eV and 15%). For 3 that burn two precursors' ligands, the mean absolute error was 5.53 eV (8.9% of the mean size) in rev-vdW-DF2, 4.46 (7.1%) in r²SCAN+rVV10, 5.67 (9.1%) in optB88-vdW and 4.88 (7.8%) in RPBE. So rev-vdW-DF2 missed our pass mark (the same).", "Against 15 barriers of small molecules on Ru, Rh, Ir and NiAl, derived from measurements (three are those of functionals that match molecular beams, one of them RPBE), the mean absolute error was 0.41 eV (46% of the mean size) in rev-vdW-DF2, 0.50 (55%) in r²SCAN+rVV10, 0.35 (39%) in optB88-vdW and 0.16 (18%) in RPBE. On average rev-vdW-DF2 put the 7 from the gas 0.56 eV (77%) too low, the 5 splittings on the surface 0.29 eV (31%) too low and the 3 recombinations 0.28 eV (22%) too high. In rev-vdW-DF2, 29 differences between them of over 0.2 eV (0.87 on average) were 58% off, and 86% had the right sign. So rev-vdW-DF2 missed our pass mark (0.2 eV and 25%, with differences under 50% off and 85% right in sign). RPBE met it. Trends between faces are barely tested. No measured case had a halogen, a precursor or a large ligand, or was on Mo or a silicide.", "Against 9 binding energies of H, O and small molecules on Ru, Rh and Ir, derived from measurements, the mean absolute error was 0.33 eV (29% of the mean size) in rev-vdW-DF2, 0.49 (43%) in r²SCAN+rVV10, 0.33 (29%) in optB88-vdW and 0.29 (25%) in RPBE. In rev-vdW-DF2, all of them were too strong. RPBE's error is mostly that of NH₃ and two alkanes, which it binds too weakly or not at all. In rev-vdW-DF2, 7 differences between them of over 0.2 eV (0.61 on average) were 25% off, and 100% had the right sign. So rev-vdW-DF2 missed our pass mark (0.2 eV and 25%, with differences under 50% off and 85% right in sign). Trends between faces are barely tested. No measured case had a halogen, a precursor or a large ligand, or was on Mo or a compound."], "this_network": {"fragments": 127, "steps": {"with a saddle": 175, "with no saddle on their lowest proposed path": 1, "with an estimated top": 3, "left out for want of a value": 1}, "layers": 20, "left_out": ["AlH2(acac)* → AlH2* + acac*"]}, "how_steps_are_given": "Each functional's list is the reaction energy and the barrier (electronic, in eV), and log10 of the rate constant per second at 200, 300 and 400 °C. All are for the bare face, and count from reactants that lie apart, so crowding changes them. A rate is the constant times each reactant's coverage, and a landing's is for one site at its dose's pressure. The bonds and the prefactor are rev-vdW-DF2's, and the prefactor goes with the electronic barrier at 300 °C. The lists of fastest steps rank only scissions, chosen transfers and desorption, and not additions or most other reverse steps, which may be faster.", "cycle": {"simulation": "rev-vdW-DF2's at 400 °C", "outcome": "the cycles deposit an excess of the co-reactant's metal, with solid RhAl favoured; the co-reactant by itself, from the clean face, goes on depositing its own metal", "route": "A closed route for one unit of film, which doesn't run at any useful rate. It's pieced together from the commonest steps in any of that simulation's cycles, with a preference for taking up a co-reactant and for ordinary by-products.", "net": {"reaction": "Rh(acac)(cod)(g) + 3/4 AlH3(N(CH3)3)(g) → Rh(s) + 3/4 AlH3(g) + CH2CO(g) + 23/4 C2H4(g) + 3/4 HCN(g) + CO(g)", "electronic energy, and free energy at 200, 300 and 400 °C with each gas at 1 bar, in eV": {"rev-vdW-DF2": [8.1, 1.19, -0.09, -1.36], "r²SCAN+rVV10": [8.9, 1.99, 0.71, -0.56], "optB88-vdW": [7.83, 0.92, -0.36, -1.63], "RPBE": [5.8, -1.12, -2.4, -3.66]}, "agreement": "The functionals disagree on the sign at 300 °C, where they differ by up to 3.11 eV, or 349% of its mean size.", "by_other_methods": {"about": "Enthalpy at 298 K, partly from measurement. The gases and the solid's free atoms are in each method, in Gaussians, with rev-vdW-DF2's vibrations. The atoms condense by their elements' measured enthalpies of sublimation (CRC Handbook, 2000), and a compound forms from its elements in rev-vdW-DF2. It has no spin–orbit coupling, whose lowering of a heavy atom would put deposition further downhill. No rate or simulation uses it. Against the tabulated enthalpies of 12 reductions of gaseous halides and oxides by H₂, the mean absolute error was 0.46 eV (20% of the mean size) in ωB97M-V, 0.55 (23%) in ωB97M(2) and 0.35 (15%) in CCSD(T). So ωB97M-V missed our pass mark (0.5 eV and 15%). On the 26 reactions by which the slabs' methods were checked, the mean absolute error was 0.72 eV (21% of the mean size) in ωB97M-V, 0.85 (25%) in ωB97M(2) and 0.32 (9.4%) in CCSD(T). On the 3 that burn ligands, the mean absolute error was 1.68 eV (2.7% of the mean size) in ωB97M-V, 1.68 (2.7%) in ωB97M(2) and 0.32 (2.1%) in CCSD(T) (on the 1 that gave a value). No scored case had Rh or Ir.", "enthalpy_at_25_°C_eV": {"CCSD(T)": 6.58, "ωB97M-V": 6.4, "ωB97M(2)": 7.01}}}, "doses": [{"dose": "Rh(acac)(cod)", "sum": "23/2 Al(s) + Rh(acac)(cod)(g) → Rh(s) + 23/2 AlH* + CCHCHCHC* + CH2CO(g) + 5/4 CCHCHC* + CO(g)", "steps": [{"step": "Rh(acac)(cod)(g) → Rh(acac)(cod)*", "rev-vdW-DF2": [-2.69, 0.0, 3.7, 3.6, 3.6], "r²SCAN+rVV10": [-3.38, 0.0, 3.7, 3.6, 3.6], "optB88-vdW": [-2.74, 0.0, 3.7, 3.6, 3.6], "RPBE": [0.5, 0.5, -8.7, -7.8, -7.1]}, {"step": "Rh(acac)(cod)* → Rh(cod)* + acac*", "rev-vdW-DF2": [0.01, 0.35, 10.0, 10.7, 11.2], "r²SCAN+rVV10": [0.12, 0.48, 8.7, 9.6, 10.3], "optB88-vdW": [0.04, 0.36, 9.9, 10.6, 11.1], "RPBE": [-0.37, 0.08, 12.9, 13.1, 13.1], "bonds_at_the_saddle": "Rh–O 3.06 Å", "log10_prefactor": 13.8}, {"step": "Rh(cod)* → Rh(cyclo[CH2CH2CHCHCH2CHCHCH])* + H*", "rev-vdW-DF2": [0.12, 0.98, 3.3, 4.9, 6.0], "r²SCAN+rVV10": [0.09, 0.9, 4.1, 5.5, 6.6], "optB88-vdW": [0.18, 1.06, 2.4, 4.2, 5.4], "RPBE": [0.2, 1.36, -0.8, 1.5, 3.2], "bonds_at_the_saddle": "C–H 1.18 Å", "log10_prefactor": 13.5}, {"step": "Rh(cyclo[CH2CH2CHCHCH2CHCHCH])* → Rh* + cyclo[CH2CH2CHCHCH2CHCHCH]*", "note": "Its top is the highest of several saddles.", "rev-vdW-DF2": [0.19, 1.14, 1.4, 3.3, 4.5], "r²SCAN+rVV10": [-0.02, 1.01, 2.8, 4.4, 5.5], "optB88-vdW": [0.3, 1.21, 0.6, 2.6, 4.0], "RPBE": [1.02, 1.96, -7.3, -4.0, -1.6], "bonds_at_the_saddle": "Rh–C 2.02 Å", "log10_prefactor": 13.3}, {"step": "cyclo[CH2CH2CHCHCH2CHCHCH]* → cyclo[CH2CHCHCHCH2CHCHCH]* + H*", "rev-vdW-DF2": [-0.43, 0.4, 9.9, 10.5, 10.9], "r²SCAN+rVV10": [-0.5, 0.38, 10.1, 10.6, 11.0], "optB88-vdW": [-0.34, 0.5, 8.9, 9.6, 10.2], "RPBE": [-0.25, 0.55, 8.4, 9.2, 9.8], "bonds_at_the_saddle": "C–H 1.48 Å", "log10_prefactor": 14.0}, {"step": "cyclo[CH2CHCHCHCH2CHCHCH]* → cyclo[CCHCH2CHCHCHCH2CH]* + H*", "rev-vdW-DF2": [0.06, 0.55, 8.6, 9.4, 10.0], "r²SCAN+rVV10": [0.03, 0.55, 8.5, 9.3, 9.9], "optB88-vdW": [0.13, 0.62, 7.8, 8.7, 9.4], "RPBE": [0.61, 7.9, 8.8, 9.5], "bonds_at_the_saddle": "C–H 1.62 Å", "log10_prefactor": 14.2}, {"step": "cyclo[CCHCH2CHCHCHCH2CH]* → cyclo[CCCH2CHCHCHCH2CH]* + H*", "rev-vdW-DF2": [-0.12, 0.45, 9.4, 10.1, 10.5], "r²SCAN+rVV10": [-0.14, 0.46, 9.3, 10.0, 10.4], "optB88-vdW": [-0.06, 0.51, 8.8, 9.5, 10.1], "RPBE": [-0.08, 0.5, 8.9, 9.6, 10.1], "bonds_at_the_saddle": "C–H 1.57 Å", "log10_prefactor": 14.0}, {"step": "cyclo[CCCH2CHCHCHCH2CH]* → cyclo[CCCH2CHCHCCH2CH]* + H*", "rev-vdW-DF2": [-0.08, 0.58, 8.2, 9.0, 9.6], "r²SCAN+rVV10": [0.59, 8.0, 8.9, 9.5], "optB88-vdW": [0.08, 0.73, 6.6, 7.7, 8.5], "RPBE": [0.13, 0.79, 6.0, 7.2, 8.1], "bonds_at_the_saddle": "C–H 1.52 Å", "log10_prefactor": 14.1}, {"step": "cyclo[CCCH2CHCHCCH2CH]* → cyclo[CCCH2CHCHCCHCH]* + H*", "rev-vdW-DF2": [-0.29, 0.53, 9.0, 9.7, 10.3], "r²SCAN+rVV10": [-0.36, 0.49, 9.4, 10.1, 10.6], "optB88-vdW": [-0.18, 0.66, 7.6, 8.6, 9.3], "RPBE": [-0.19, 0.64, 7.9, 8.8, 9.5], "bonds_at_the_saddle": "C–H 1.49 Å", "log10_prefactor": 14.4}, {"step": "cyclo[CCCH2CHCHCCHCH]* → cyclo[CCCHCHCCHCHCH]* + H*", "rev-vdW-DF2": [-0.32, 0.69, 7.0, 8.1, 8.8], "r²SCAN+rVV10": [-0.42, 0.64, 7.4, 8.4, 9.2], "optB88-vdW": [-0.28, 0.76, 6.1, 7.4, 8.3], "RPBE": [-0.28, 0.75, 6.2, 7.5, 8.3], "bonds_at_the_saddle": "C–H 1.48 Å", "log10_prefactor": 14.1}, {"step": "cyclo[CCCHCHCCHCHCH]* → CCHCHCHCCHCHC*", "rev-vdW-DF2": [-0.56, 0.98, 3.1, 4.8, 6.1], "r²SCAN+rVV10": [-0.74, 0.96, 3.2, 4.9, 6.2], "optB88-vdW": [-0.52, 1.02, 2.5, 4.4, 5.7], "RPBE": [-0.53, 1.0, 2.8, 4.6, 5.9], "bonds_at_the_saddle": "C–C 1.95 Å", "log10_prefactor": 13.4}, {"step": "acac* → CH3C(O)CHC(CH2)O* + H*", "rev-vdW-DF2": [-0.29, 0.39, 10.5, 11.1, 11.4], "r²SCAN+rVV10": [-0.41, 0.32, 11.2, 11.6, 11.9], "optB88-vdW": [-0.25, 0.46, 9.8, 10.4, 10.9], "RPBE": [-0.26, 0.43, 10.1, 10.7, 11.2], "bonds_at_the_saddle": "C–H 1.42 Å", "log10_prefactor": 14.5}, {"step": "CH3C(O)CHC(CH2)O* → CH2C(O)CHC(CH2)O* + H*", "rev-vdW-DF2": [-0.4, 0.26, 10.7, 10.9, 11.1], "r²SCAN+rVV10": [-0.52, 0.2, 11.3, 11.4, 11.6], "optB88-vdW": [-0.29, 0.39, 9.3, 9.8, 10.2], "RPBE": [-0.12, 0.52, 7.9, 8.7, 9.2], "bonds_at_the_saddle": "C–H 1.44 Å", "log10_prefactor": 13.2}, {"step": "CH2C(O)CHC(CH2)O* → CH2C(O)CHC(CH)O* + H*", "rev-vdW-DF2": [0.54, 1.13, 3.2, 5.1, 6.4], "r²SCAN+rVV10": [0.63, 1.24, 2.0, 4.1, 5.5], "optB88-vdW": [0.62, 1.2, 2.4, 4.4, 5.8], "RPBE": [0.38, 0.99, 4.7, 6.3, 7.4], "bonds_at_the_saddle": "C–H 1.58 Å", "log10_prefactor": 15.0}, {"step": "CH2C(O)CHC(CH)O* → CH2C(O)CHCO* + CH*", "rev-vdW-DF2": [-0.68, 0.52, 7.8, 8.7, 9.4], "r²SCAN+rVV10": [-0.86, 0.52, 7.8, 8.7, 9.4], "optB88-vdW": [-0.59, 0.6, 7.0, 8.1, 8.8], "RPBE": [-0.45, 0.65, 6.4, 7.6, 8.4], "bonds_at_the_saddle": "C–C 1.82 Å", "log10_prefactor": 13.3}, {"step": "CCHCHCHCCHCHC* → CCHCHCHC* + CHCHC*", "rev-vdW-DF2": [0.22, 1.32, 0.3, 2.7, 4.4], "r²SCAN+rVV10": [0.16, 1.37, -0.3, 2.2, 4.0], "optB88-vdW": [0.2, 1.28, 0.7, 3.0, 4.7], "RPBE": [0.06, 1.23, 1.3, 3.5, 5.1], "bonds_at_the_saddle": "C–C 2.01 Å", "log10_prefactor": 14.3}, {"step": "CH2C(O)CHCO* → CH2C(CH)O* + CO*", "rev-vdW-DF2": [-0.26, 0.82, 5.4, 6.9, 7.9], "r²SCAN+rVV10": [-0.28, 0.91, 4.4, 6.1, 7.3], "optB88-vdW": [-0.23, 0.81, 5.5, 7.0, 8.0], "RPBE": [-0.44, 0.6, 7.7, 8.8, 9.6], "bonds_at_the_saddle": "C–C 1.83 Å", "log10_prefactor": 14.1}, {"step": "CH2C(CH)O* → CH2C(C)O* + H*", "rev-vdW-DF2": [-0.1, 0.45, 10.3, 10.9, 11.4], "r²SCAN+rVV10": [-0.17, 0.56, 9.1, 10.0, 10.6], "optB88-vdW": [-0.02, 0.47, 10.1, 10.8, 11.3], "RPBE": [-0.04, 0.23, 12.6, 12.9, 13.1], "bonds_at_the_saddle": "C–H 1.55 Å", "log10_prefactor": 14.9}, {"step": "CH2C(C)O* → CH2CO* + C*", "rev-vdW-DF2": [-0.29, 0.55, 8.4, 9.3, 10.0], "r²SCAN+rVV10": [-0.39, 0.65, 7.3, 8.5, 9.3], "optB88-vdW": [-0.27, 0.54, 8.5, 9.4, 10.1], "RPBE": [-0.27, 0.39, 10.1, 10.8, 11.2], "bonds_at_the_saddle": "C–C 1.99 Å", "log10_prefactor": 14.2}, {"step": "CH2CO* → CH2CO(g)", "rev-vdW-DF2": [1.78, 1.78, -0.5, 2.7, 4.9], "r²SCAN+rVV10": [2.08, 2.08, -3.7, 0.0, 2.6], "optB88-vdW": [1.71, 1.71, 0.2, 3.3, 5.4], "RPBE": [0.81, 0.81, 9.8, 11.2, 12.1], "log10_prefactor": 18.3}, {"step": "CO* → CO(g)", "rev-vdW-DF2": [2.1, 2.1, -5.7, -1.9, 0.7], "r²SCAN+rVV10": [2.3, 2.3, -7.8, -3.7, -0.8], "optB88-vdW": [2.0, 2.0, -4.6, -1.0, 1.5], "RPBE": [1.58, 1.58, -0.2, 2.7, 4.6], "log10_prefactor": 16.6}, {"step": "Al(s) → Al*", "times": "23/2", "reaction_energy_eV": {"rev-vdW-DF2": -1.11, "r²SCAN+rVV10": -1.08, "optB88-vdW": -1.18, "RPBE": -0.75}}, {"step": "CH* → C* + H*", "times": "1/4", "rev-vdW-DF2": [0.28, 1.03, 3.5, 5.2, 6.4], "r²SCAN+rVV10": [0.17, 0.98, 3.9, 5.6, 6.8], "optB88-vdW": [0.35, 1.09, 2.8, 4.6, 5.9], "RPBE": [0.37, 1.1, 2.7, 4.5, 5.9], "bonds_at_the_saddle": "C–H 1.61 Å", "log10_prefactor": 14.2}, {"step": "2 CH* → C2H2*", "times": "1/4", "rev-vdW-DF2": [0.46, 1.14, 0.6, 2.8, 4.3], "r²SCAN+rVV10": [0.57, 1.21, -0.1, 2.1, 3.7], "optB88-vdW": [0.4, 1.13, 0.7, 2.9, 4.4], "RPBE": [0.4, 1.13, 0.8, 2.9, 4.4], "bonds_at_the_saddle": "C–C 2.31 Å", "log10_prefactor": 12.8}, {"step": "C2H2* → CHC* + H*", "times": "1/4", "rev-vdW-DF2": [0.27, 0.97, 4.6, 6.2, 7.3], "r²SCAN+rVV10": [0.17, 0.93, 5.1, 6.6, 7.7], "optB88-vdW": [0.4, 1.09, 3.3, 5.1, 6.4], "RPBE": [0.39, 1.09, 3.3, 5.1, 6.4], "bonds_at_the_saddle": "C–H 1.61 Å", "log10_prefactor": 14.7}, {"step": "CHC* + CH* → CHCHC*", "times": "1/4", "rev-vdW-DF2": [0.07, 1.21, 0.1, 2.3, 3.9], "r²SCAN+rVV10": [0.16, 1.35, -1.4, 1.2, 2.9], "optB88-vdW": [0.0, 1.17, 0.5, 2.7, 4.2], "RPBE": [0.01, 1.19, 0.3, 2.5, 4.1], "bonds_at_the_saddle": "C–C 2.00 Å", "log10_prefactor": 13.0}, {"step": "CHCHC* + C* → CCHCHC*", "times": "5/4", "rev-vdW-DF2": [-0.54, 0.99, 2.3, 4.2, 5.5], "r²SCAN+rVV10": [-0.39, 1.15, 0.7, 2.8, 4.3], "optB88-vdW": [-0.56, 1.0, 2.2, 4.1, 5.4], "RPBE": [-0.59, 0.99, 2.4, 4.2, 5.5], "bonds_at_the_saddle": "C–C 2.08 Å", "log10_prefactor": 12.9}, {"step": "Al* + H* → AlH*", "times": "23/2", "rev-vdW-DF2": [0.19, 0.3, 10.5, 11.1, 11.5], "r²SCAN+rVV10": [0.22, 0.32, 10.3, 10.9, 11.3], "optB88-vdW": [0.1, 0.27, 10.8, 11.3, 11.7], "RPBE": [0.01, 0.26, 10.9, 11.4, 11.8], "bonds_at_the_saddle": "Al–H 2.33 Å", "log10_prefactor": 13.7}, {"step": "Rh* → Rh(s)", "reaction_energy_eV": {"rev-vdW-DF2": -1.55, "r²SCAN+rVV10": -1.62, "optB88-vdW": -1.47, "RPBE": -1.36}}]}, {"dose": "AlH3(N(CH3)3)", "sum": "3/4 AlH3(N(CH3)3)(g) + 23/2 AlH* + CCHCHCHC* + 5/4 CCHCHC* → 23/2 Al(s) + 3/4 AlH3(g) + 23/4 C2H4(g) + 3/4 HCN(g)", "steps": [{"step": "AlH3(N(CH3)3)(g) → AlH3(N(CH3)3)*", "times": "3/4", "rev-vdW-DF2": [-4.02, 0.0, 4.9, 4.9, 4.9], "r²SCAN+rVV10": [-4.65, 0.0, 4.9, 4.9, 4.9], "optB88-vdW": [-3.84, 0.0, 4.9, 4.9, 4.9], "RPBE": [-2.84, 0.0, 4.9, 4.9, 4.9]}, {"step": "AlH3(N(CH3)3)* → AlH2(N(CH3)3)* + H*", "times": "3/4", "rev-vdW-DF2": [-0.1, 0.04, 13.0, 13.1, 13.1], "r²SCAN+rVV10": [-0.08, 0.06, 13.0, 13.1, 13.1], "optB88-vdW": [-0.08, 0.05, 13.0, 13.1, 13.1], "RPBE": [-0.09, 0.06, 13.0, 13.1, 13.1], "bonds_at_the_saddle": "Al–H 2.38 Å", "log10_prefactor": 13.5}, {"step": "AlH2(N(CH3)3)* → AlH2* + N(CH3)3*", "times": "3/4", "rev-vdW-DF2": [0.38, 1.17, 1.5, 3.6, 5.1], "r²SCAN+rVV10": [0.43, 1.37, -0.5, 2.0, 3.7], "optB88-vdW": [0.32, 1.07, 2.6, 4.5, 5.9], "RPBE": [0.78, 1.04, 2.9, 4.8, 6.1], "bonds_at_the_saddle": "Al–N 3.28 Å", "log10_prefactor": 14.0}, {"step": "N(CH3)3* → CH3N(CH2)CH3* + H*", "times": "3/4", "rev-vdW-DF2": [-0.17, 0.7, 6.8, 7.9, 8.6], "r²SCAN+rVV10": [-0.23, 0.68, 6.9, 8.0, 8.7], "optB88-vdW": [-0.07, 0.81, 5.6, 6.8, 7.7], "RPBE": [-0.01, 0.84, 5.2, 6.6, 7.5], "bonds_at_the_saddle": "C–H 1.47 Å", "log10_prefactor": 14.0}, {"step": "CH3N(CH2)CH3* → CH3N(CH)CH3* + H*", "times": "3/4", "rev-vdW-DF2": [-0.2, 0.4, 9.8, 10.4, 10.7], "r²SCAN+rVV10": [-0.27, 0.36, 10.3, 10.7, 11.0], "optB88-vdW": [-0.08, 0.52, 8.6, 9.3, 9.9], "RPBE": [-0.09, 0.52, 8.6, 9.3, 9.8], "bonds_at_the_saddle": "C–H 1.56 Å", "log10_prefactor": 13.9}, {"step": "CH3N(CH)CH3* → CH3N(C)CH3* + H*", "times": "3/4", "rev-vdW-DF2": [-0.56, 0.45, 10.0, 10.7, 11.2], "r²SCAN+rVV10": [-0.57, 0.44, 10.2, 10.9, 11.3], "optB88-vdW": [-0.5, 0.53, 9.2, 10.0, 10.6], "RPBE": [-0.8, 0.38, 10.8, 11.3, 11.7], "bonds_at_the_saddle": "C–H 1.34 Å", "log10_prefactor": 14.7}, {"step": "CH3N(C)CH3* → CH3N(C)CH2* + H*", "times": "3/4", "rev-vdW-DF2": [0.36, 1.18, 1.4, 3.2, 4.6], "r²SCAN+rVV10": [0.22, 1.16, 1.6, 3.4, 4.8], "optB88-vdW": [0.47, 1.3, 0.1, 2.2, 3.7], "RPBE": [0.75, 1.39, -0.9, 1.4, 3.0], "bonds_at_the_saddle": "C–H 1.53 Å", "log10_prefactor": 13.6}, {"step": "CH3N(C)CH2* → CH3N(C)CH* + H*", "times": "3/4", "rev-vdW-DF2": [0.17, 0.79, 6.9, 8.1, 9.0], "r²SCAN+rVV10": [0.16, 0.82, 6.6, 7.9, 8.8], "optB88-vdW": [0.19, 0.87, 6.0, 7.4, 8.4], "RPBE": [0.06, 0.75, 7.2, 8.4, 9.2], "bonds_at_the_saddle": "C–H 1.56 Å", "log10_prefactor": 15.0}, {"step": "CH3N(C)CH* → CH3NC* + CH*", "times": "3/4", "rev-vdW-DF2": [-0.78, 0.55, 7.9, 8.8, 9.4], "r²SCAN+rVV10": [-0.86, 0.51, 8.3, 9.2, 9.8], "optB88-vdW": [-0.77, 0.64, 6.9, 8.0, 8.8], "RPBE": [-0.84, 0.75, 5.7, 7.0, 7.9], "bonds_at_the_saddle": "N–C 1.80 Å", "log10_prefactor": 13.6}, {"step": "CH3NC* → CH2NC* + H*", "times": "3/4", "rev-vdW-DF2": [0.18, 0.88, 3.3, 4.6, 5.6], "r²SCAN+rVV10": [0.13, 0.76, 4.5, 5.6, 6.4], "optB88-vdW": [0.24, 1.01, 1.9, 3.5, 4.6], "RPBE": [0.29, 1.26, -0.8, 1.2, 2.7], "bonds_at_the_saddle": "C–H 1.55 Å", "log10_prefactor": 12.3}, {"step": "CH2NC* → CHNC* + H*", "times": "3/4", "rev-vdW-DF2": [0.16, 0.7, 6.0, 7.1, 7.8], "r²SCAN+rVV10": [-0.05, 0.53, 7.9, 8.6, 9.1], "optB88-vdW": [0.31, 0.86, 4.3, 5.6, 6.6], "RPBE": [0.54, 1.08, 2.0, 3.7, 4.9], "bonds_at_the_saddle": "C–H 1.54 Å", "log10_prefactor": 13.2}, {"step": "CHNC* → CN* + CH*", "times": "3/4", "rev-vdW-DF2": [-0.68, 0.56, 7.7, 8.7, 9.4], "r²SCAN+rVV10": [-0.83, 0.58, 7.4, 8.5, 9.2], "optB88-vdW": [-0.71, 0.57, 7.6, 8.6, 9.3], "RPBE": [-0.7, 0.58, 7.5, 8.5, 9.3], "bonds_at_the_saddle": "N–C 1.79 Å", "log10_prefactor": 13.6}, {"step": "AlH* → Al* + H*", "times": "23/2", "rev-vdW-DF2": [-0.19, 12.2, 12.4, 12.5], "r²SCAN+rVV10": [-0.22, 0.09, 12.4, 12.5, 12.6], "optB88-vdW": [-0.1, 0.17, 11.5, 11.8, 12.0], "RPBE": [-0.01, 0.25, 10.7, 11.2, 11.5], "bonds_at_the_saddle": "Al–H 2.33 Å", "log10_prefactor": 13.3}, {"step": "AlH2* + H* → AlH3*", "times": "3/4", "rev-vdW-DF2": [0.07, 0.1, 12.3, 12.5, 12.7], "r²SCAN+rVV10": [0.04, 0.09, 12.5, 12.7, 12.9], "optB88-vdW": [0.04, 0.09, 12.5, 12.7, 12.8], "RPBE": [0.04, 0.09, 12.5, 12.7, 12.8], "bonds_at_the_saddle": "Al–H 2.37 Å", "log10_prefactor": 13.4}, {"step": "AlH3* → AlH3(g)", "times": "3/4", "rev-vdW-DF2": [3.74, 3.74, -23.1, -16.3, -11.6], "r²SCAN+rVV10": [4.24, 4.24, -28.4, -20.7, -15.3], "optB88-vdW": [3.59, 3.59, -21.5, -15.0, -10.5], "RPBE": [3.1, 3.1, -16.3, -10.7, -6.8], "log10_prefactor": 16.5}, {"step": "CN* + H* → HCN*", "times": "3/4", "rev-vdW-DF2": [-0.02, 0.82, 4.6, 6.1, 7.2], "r²SCAN+rVV10": [0.87, 4.0, 5.6, 6.8], "optB88-vdW": [-0.05, 0.84, 4.4, 5.9, 7.0], "RPBE": [-0.04, 0.81, 4.6, 6.1, 7.2], "bonds_at_the_saddle": "C–H 1.44 Å", "log10_prefactor": 13.3}, {"step": "HCN* → HCN(g)", "times": "3/4", "rev-vdW-DF2": [1.53, 1.53, 0.9, 3.6, 5.5], "r²SCAN+rVV10": [1.79, 1.79, -1.9, 1.4, 3.6], "optB88-vdW": [1.42, 1.42, 2.1, 4.7, 6.4], "RPBE": [0.79, 0.79, 8.8, 10.2, 11.1], "log10_prefactor": 17.1}, {"step": "Al* → Al(s)", "times": "23/2", "reaction_energy_eV": {"rev-vdW-DF2": 1.11, "r²SCAN+rVV10": 1.08, "optB88-vdW": 1.18, "RPBE": 0.75}}, {"step": "CCHCHC* + H* → CHCHCHC*", "times": "9/4", "rev-vdW-DF2": [0.25, 0.58, 7.1, 8.2, 9.0], "r²SCAN+rVV10": [0.31, 0.62, 6.7, 7.8, 8.7], "optB88-vdW": [0.21, 0.58, 7.0, 8.1, 8.9], "RPBE": [0.23, 0.59, 7.0, 8.1, 8.9], "bonds_at_the_saddle": "C–H 1.57 Å", "log10_prefactor": 13.3}, {"step": "CHCHCHC* → CHCHC* + CH*", "times": "13/4", "rev-vdW-DF2": [0.0, 0.92, 3.6, 5.3, 6.4], "r²SCAN+rVV10": [-0.09, 0.96, 3.2, 4.9, 6.1], "optB88-vdW": [0.0, 0.94, 3.4, 5.1, 6.3], "RPBE": [-0.01, 0.94, 3.5, 5.1, 6.3], "bonds_at_the_saddle": "C–C 1.94 Å", "log10_prefactor": 13.4}, {"step": "CCHCHCHC* + CHCHC* → CCHCHCHCCHCHC*", "rev-vdW-DF2": [-0.22, 1.1, 1.2, 3.2, 4.7], "r²SCAN+rVV10": [-0.16, 1.21, -0.1, 2.2, 3.8], "optB88-vdW": [-0.2, 1.08, 1.4, 3.4, 4.8], "RPBE": [-0.06, 1.16, 0.5, 2.7, 4.2], "bonds_at_the_saddle": "C–C 2.01 Å", "log10_prefactor": 12.9}, {"step": "CCHCHCHCCHCHC* → CHCHCHC* + CCHCHC*", "rev-vdW-DF2": [0.26, 1.37, -0.4, 2.1, 3.9], "r²SCAN+rVV10": [0.2, 1.45, -1.3, 1.3, 3.2], "optB88-vdW": [0.35, 1.34, -0.1, 2.3, 4.1], "RPBE": [0.24, 1.23, 1.1, 3.3, 4.9], "bonds_at_the_saddle": "C–C 1.98 Å", "log10_prefactor": 14.1}, {"step": "CHCHC* → CHC* + CH*", "times": "9/4", "rev-vdW-DF2": [-0.07, 1.14, 2.0, 4.1, 5.5], "r²SCAN+rVV10": [-0.16, 1.19, 1.5, 3.6, 5.1], "optB88-vdW": [0.0, 1.17, 1.7, 3.8, 5.2], "RPBE": [-0.01, 1.18, 1.6, 3.7, 5.2], "bonds_at_the_saddle": "C–C 2.00 Å", "log10_prefactor": 14.1}, {"step": "CHC* + H* → C2H2*", "times": "9/4", "rev-vdW-DF2": [-0.27, 0.7, 6.0, 7.3, 8.3], "r²SCAN+rVV10": [-0.17, 0.75, 5.4, 6.8, 7.8], "optB88-vdW": [-0.4, 0.7, 6.0, 7.3, 8.3], "RPBE": [-0.39, 0.7, 6.0, 7.3, 8.2], "bonds_at_the_saddle": "C–H 1.61 Å", "log10_prefactor": 13.5}, {"step": "2 CH* → C2H2*", "times": "7/2", "values": "as above"}, {"step": "C2H2* + H* → CH2CH*", "times": "23/4", "rev-vdW-DF2": [0.42, 0.63, 6.1, 7.3, 8.2], "r²SCAN+rVV10": [0.46, 0.67, 5.7, 7.0, 7.9], "optB88-vdW": [0.37, 0.64, 6.0, 7.3, 8.1], "RPBE": [0.35, 0.62, 6.2, 7.4, 8.3], "bonds_at_the_saddle": "C–H 1.50 Å", "log10_prefactor": 12.9}, {"step": "CH2CH* + H* → C2H4*", "times": "23/4", "rev-vdW-DF2": [0.07, 0.52, 7.1, 8.2, 8.9], "r²SCAN+rVV10": [0.17, 0.62, 6.1, 7.3, 8.2], "optB88-vdW": [-0.08, 0.48, 7.6, 8.6, 9.3], "RPBE": [-0.13, 0.49, 7.5, 8.5, 9.2], "bonds_at_the_saddle": "C–H 1.61 Å", "log10_prefactor": 12.8}, {"step": "C2H4* → C2H4(g)", "times": "23/4", "rev-vdW-DF2": [1.26, 1.26, 3.3, 5.4, 6.9], "r²SCAN+rVV10": [1.49, 1.49, 0.7, 3.3, 5.1], "optB88-vdW": [1.23, 1.23, 3.6, 5.7, 7.2], "RPBE": [0.51, 0.51, 11.2, 12.0, 12.5], "log10_prefactor": 16.5}]}]}, "competing_reactions": {"fastest_steps_of_each_reactant_and_ligand": {"Rh(acac)(cod)*": [{"step": "Rh(acac)(cod)* → Rh(cod)* + acac*", "values": "as above"}, {"step": "Rh(acac)(cod)* → Rh(CH3C(O)CHC(CH2)O)(cod)* + H*", "rev-vdW-DF2": [-0.3, 0.44, 9.5, 10.1, 10.5], "r²SCAN+rVV10": [-0.43, 0.38, 10.1, 10.6, 11.0], "optB88-vdW": [-0.22, 0.55, 8.4, 9.2, 9.8], "RPBE": [-0.17, 0.55, 8.3, 9.1, 9.7], "bonds_at_the_saddle": "C–H 1.40 Å", "log10_prefactor": 14.0}, {"step": "Rh(acac)(cod)* → Rh(cyclo[CH2CH2CHCHCH2CHCHCH])(acac)* + H*", "rev-vdW-DF2": [-0.28, 0.74, 6.5, 7.6, 8.4], "r²SCAN+rVV10": [-0.43, 0.71, 6.8, 7.8, 8.6], "optB88-vdW": [-0.13, 0.89, 4.9, 6.2, 7.2], "RPBE": [0.23, 1.06, 3.1, 4.8, 6.0], "bonds_at_the_saddle": "C–H 1.54 Å", "log10_prefactor": 14.1}, {"step": "Rh(acac)(cod)* → Rh(acac)(cod)(g)", "rev-vdW-DF2": [2.69, 2.69, -8.6, -3.6, -0.1], "r²SCAN+rVV10": [3.38, 3.38, -16.0, -9.6, -5.2], "optB88-vdW": [2.74, 2.74, -9.2, -4.1, -0.5], "RPBE": [-0.5, 0.0, 13.0, 13.1, 13.1], "log10_prefactor": 20.0}], "AlH3(N(CH3)3)*": [{"step": "AlH3(N(CH3)3)* → AlH2(N(CH3)3)* + H*", "values": "as above"}, {"step": "AlH3(N(CH3)3)* → AlH3* + N(CH3)3*", "rev-vdW-DF2": [0.35, 1.49, -1.6, 1.0, 2.9], "r²SCAN+rVV10": [0.4, 1.61, -2.9, -0.1, 1.9], "optB88-vdW": [0.28, 1.45, -1.2, 1.3, 3.1], "RPBE": [0.73, 1.54, -2.1, 0.6, 2.5], "bonds_at_the_saddle": "Al–N 3.30 Å", "log10_prefactor": 14.1}, {"step": "AlH3(N(CH3)3)* → AlH3(N(CH3)3)(g)", "rev-vdW-DF2": [4.02, 4.02, -25.0, -17.7, -12.6], "r²SCAN+rVV10": [4.65, 4.65, -31.7, -23.3, -17.4], "optB88-vdW": [3.84, 3.84, -23.1, -16.1, -11.3], "RPBE": [2.84, 2.84, -12.4, -7.3, -3.8], "log10_prefactor": 17.6}], "acac*": [{"step": "acac* → CH3C(O)CHC(CH2)O* + H*", "values": "as above"}], "cod*": [{"step": "cod* → cyclo[CH2CH2CHCHCH2CHCHCH]* + H*", "rev-vdW-DF2": [-0.63, 0.23, 11.5, 11.7, 11.9], "r²SCAN+rVV10": [-0.7, 0.22, 11.5, 11.7, 11.9], "optB88-vdW": [-0.54, 0.31, 10.6, 11.0, 11.3], "RPBE": [-0.46, 0.35, 10.1, 10.6, 11.0], "bonds_at_the_saddle": "C–H 1.33 Å", "log10_prefactor": 13.7}, {"step": "cod* → cod(g)", "rev-vdW-DF2": [2.06, 2.06, -3.5, 0.4, 3.1], "r²SCAN+rVV10": [2.57, 2.57, -9.0, -4.1, -0.8], "optB88-vdW": [1.95, 1.95, -2.3, 1.3, 3.9], "RPBE": [-0.06, 0.0, 13.0, 13.1, 13.1], "log10_prefactor": 18.5}], "N(CH3)3*": [{"step": "N(CH3)3* → CH3N(CH2)CH3* + H*", "values": "as above"}, {"step": "N(CH3)3* → N(CH3)3(g)", "rev-vdW-DF2": [1.33, 1.33, 3.6, 5.9, 7.5], "r²SCAN+rVV10": [1.6, 1.6, 0.7, 3.5, 5.4], "optB88-vdW": [1.4, 1.4, 2.8, 5.2, 6.9], "RPBE": [0.1, 0.1, 13.0, 13.1, 13.1], "log10_prefactor": 17.6}]}, "the_precursor_alone": {"about": "One dose and purge of the precursor on the clean face at 400 °C, in rev-vdW-DF2's simulation.", "gases_given_off_less_taken_up_per_nm2": {"H2(g)": 11, "CO(g)": 3.3, "Rh(acac)(cod)(g)": -1.7}, "left_on_each_nm2": {"CCHCHC*": 2.9, "CCHCHCHC*": 1.4}, "one_of_its_routes": "Rh(acac)(cod)(g) → Rh(s) + CCHCHCHC* + 3/2 CCHCHC* + 2 CO(g) + 13/2 H2(g)", "steps": [{"step": "Rh(acac)(cod)(g) → Rh(acac)(cod)*", "values": "as above"}, {"step": "Rh(acac)(cod)* → Rh(cod)* + acac*", "values": "as above"}, {"step": "Rh(cod)* → Rh(cyclo[CH2CH2CHCHCH2CHCHCH])* + H*", "values": "as above"}, {"step": "Rh(cyclo[CH2CH2CHCHCH2CHCHCH])* → Rh* + cyclo[CH2CH2CHCHCH2CHCHCH]*", "values": "as above"}, {"step": "cyclo[CH2CH2CHCHCH2CHCHCH]* → cyclo[CH2CHCHCHCH2CHCHCH]* + H*", "values": "as above"}, {"step": "cyclo[CH2CHCHCHCH2CHCHCH]* → cyclo[CCHCH2CHCHCHCH2CH]* + H*", "values": "as above"}, {"step": "cyclo[CCHCH2CHCHCHCH2CH]* → cyclo[CCCH2CHCHCHCH2CH]* + H*", "values": "as above"}, {"step": "cyclo[CCCH2CHCHCHCH2CH]* → cyclo[CCCH2CHCHCCH2CH]* + H*", "values": "as above"}, {"step": "cyclo[CCCH2CHCHCCH2CH]* → cyclo[CCCH2CHCHCCHCH]* + H*", "values": "as above"}, {"step": "cyclo[CCCH2CHCHCCHCH]* → cyclo[CCCHCHCCHCHCH]* + H*", "values": "as above"}, {"step": "cyclo[CCCHCHCCHCHCH]* → CCHCHCHCCHCHC*", "values": "as above"}, {"step": "acac* → CH3C(O)CHC(CH2)O* + H*", "values": "as above"}, {"step": "CH3C(O)CHC(CH2)O* → CH2C(O)CHC(CH2)O* + H*", "values": "as above"}, {"step": "CH2C(O)CHC(CH2)O* → CH2C(O)CHC(CH)O* + H*", "values": "as above"}, {"step": "CH2C(O)CHC(CH)O* → CH2C(O)CHCO* + CH*", "values": "as above"}, {"step": "CCHCHCHCCHCHC* → CCHCHCHC* + CHCHC*", "values": "as above"}, {"step": "CH2C(O)CHCO* → CH2C(CH)O* + CO*", "values": "as above"}, {"step": "CH2C(CH)O* → CH2C(C)O* + H*", "values": "as above"}, {"step": "CH2C(C)O* → CH2CO* + C*", "values": "as above"}, {"step": "CH2CO* → CHCO* + H*", "rev-vdW-DF2": [-0.17, 0.5, 9.6, 10.3, 10.8], "r²SCAN+rVV10": [-0.14, 0.56, 8.9, 9.7, 10.3], "optB88-vdW": [-0.12, 0.55, 9.0, 9.8, 10.4], "RPBE": [-0.26, 0.4, 10.6, 11.2, 11.6], "bonds_at_the_saddle": "C–H 1.54 Å", "log10_prefactor": 14.7}, {"step": "CHCO* → CO* + CH*", "rev-vdW-DF2": [-1.19, 0.24, 11.0, 11.4, 11.7], "r²SCAN+rVV10": [-1.33, 0.2, 11.4, 11.8, 12.0], "optB88-vdW": [-1.13, 0.32, 10.1, 10.7, 11.0], "RPBE": [-1.11, 0.31, 10.2, 10.8, 11.1], "bonds_at_the_saddle": "C–C 1.59 Å", "log10_prefactor": 13.5}, {"step": "CO* → CO(g)", "times": "2", "values": "as above"}, {"step": "2 CH* → C2H2*", "times": "1/2", "values": "as above"}, {"step": "C2H2* → CHC* + H*", "times": "1/2", "values": "as above"}, {"step": "CHC* + CH* → CHCHC*", "times": "1/2", "values": "as above"}, {"step": "CHCHC* + CH* → CHCHCHC*", "times": "1/2", "rev-vdW-DF2": [0.0, 0.92, 3.0, 4.7, 5.9], "r²SCAN+rVV10": [0.09, 1.05, 1.6, 3.6, 5.0], "optB88-vdW": [0.0, 0.94, 2.7, 4.5, 5.7], "RPBE": [0.01, 0.95, 2.7, 4.5, 5.7], "bonds_at_the_saddle": "C–C 1.94 Å", "log10_prefactor": 12.8}, {"step": "CHCHCHC* → CCHCHC* + H*", "times": "1/2", "rev-vdW-DF2": [-0.25, 0.33, 10.8, 11.2, 11.5], "r²SCAN+rVV10": [-0.31, 0.3, 11.0, 11.4, 11.7], "optB88-vdW": [-0.21, 0.38, 10.2, 10.7, 11.1], "RPBE": [-0.23, 0.36, 10.4, 10.9, 11.3], "bonds_at_the_saddle": "C–H 1.57 Å", "log10_prefactor": 14.1}, {"step": "CHCHC* + C* → CCHCHC*", "values": "as above"}, {"step": "2 H* → H2*, with no saddle by assumption", "times": "13/2", "note": "Many starts of H2* fell apart as they relaxed on the learned potential PET-MAD, so the simulation lets it split and rejoin with no saddle, beside any path that has one. DFT didn't test that.", "reaction_energy_eV": {"rev-vdW-DF2": 0.57, "r²SCAN+rVV10": 0.62, "optB88-vdW": 0.53, "RPBE": 0.53}}, {"step": "H2* → H2(g)", "times": "13/2", "rev-vdW-DF2": [0.47, 0.47, 9.4, 10.2, 10.7], "r²SCAN+rVV10": [0.65, 0.65, 7.4, 8.6, 9.3], "optB88-vdW": [0.39, 0.39, 10.3, 10.9, 11.3], "RPBE": [0.22, 0.22, 12.0, 12.3, 12.6], "log10_prefactor": 14.3}, {"step": "Rh* → Rh(s)", "values": "as above"}]}, "by_thermodynamics": {"about": "Each reactant's most favourable overall reaction by itself or with the film, whatever its rate, among the calculated solids and this network's gases, by rev-vdW-DF2's free energy at 300 °C.", "Rh(acac)(cod)": {"reaction": "Rh(acac)(cod)(g) → Rh(s) + 29/4 C(s) + CO2(g) + 19/4 CH4(g)", "electronic energy, and free energy at 200, 300 and 400 °C with each gas at 1 bar, in eV": {"rev-vdW-DF2": [-4.42, -7.87, -8.51, -9.13], "r²SCAN+rVV10": [-4.42, -7.87, -8.51, -9.14], "optB88-vdW": [-4.48, -7.93, -8.57, -9.19], "RPBE": [-4.36, -7.81, -8.45, -9.07]}, "agreement": "The functionals agree on the sign at 300 °C, where they differ by up to 0.12 eV, or 1% of its mean size."}, "AlH3(N(CH3)3)": {"reaction": "AlH3(N(CH3)3)(g) → AlN(s) + 3 CH4(g)", "electronic energy, and free energy at 200, 300 and 400 °C with each gas at 1 bar, in eV": {"rev-vdW-DF2": [-4.87, -5.97, -6.21, -6.44], "r²SCAN+rVV10": [-5.29, -6.39, -6.63, -6.86], "optB88-vdW": [-4.94, -6.04, -6.27, -6.5], "RPBE": [-4.98, -6.09, -6.32, -6.55]}, "agreement": "The functionals agree on the sign at 300 °C, where they differ by up to 0.42 eV, or 7% of its mean size."}}, "decomposition_in_the_gas": {"method": "Single points in Gaussian bases in our DFT code, on PBE0-D3(BJ) structures, for the single steps that a search with the learned potential OrbMol-v2 found likeliest. Saddles have transition-state theory's rates, and bonds that break without one a ceiling, from rejoining at every collision. The rates are for 10 Pa of the vapour in 100 Pa of N2, and are forward ones alone, so less is lost where the products rejoin. Surfaces, chains and routes of several steps aren't counted, and can be far faster. Against 5 measured rates of silanes' and aluminium alkyls' eliminations at high pressure, the rates were off by a mean factor of 18.1 in ωB97M-V, 19.8 in PBE0-D3(BJ) and 86.0 in r²SCAN-D4. As free-energy barriers, in ωB97M-V, 8 differences between them of over 0.2 eV (0.68 on average) were 29% off, and 100% had the right sign. So ωB97M-V missed our pass mark (tenfold, with differences under 50% off and 85% right in sign). No transition metal's rate was checked, nor the slowing at low pressure. These rates aren't in the simulation.", "Rh(acac)(cod)": {"fastest_at_400_°C": "Rh(acac)(cod) → Rh(CH3)(cod) + CH3C(O)CHCO", "doubts": ["A cyclic diene can pass its hydrogens to the metal and on to another ligand, or lose them as H2, in several steps, which the total lacks."], "log10 of a ceiling on the calculated channels' forward rate per second at 200, 300 and 400 °C": {"ωB97M-V": [-12.1, -6.2, -2.0], "PBE0-D3(BJ)": [-12.2, -6.2, -2.1], "r²SCAN-D4": [-12.0, -6.1, -1.9], "ωB97M(2)": [-13.1, -7.0, -2.7], "CCSD(T)": [-12.6, -6.6, -2.4]}}, "AlH3(N(CH3)3)": {"fastest_at_400_°C": "AlH3(N(CH3)3) → AlH3 + N(CH3)3", "log10 of a ceiling on the calculated channels' forward rate per second at 200, 300 and 400 °C": {"ωB97M-V": [2.3, 4.2, 5.3], "PBE0-D3(BJ)": [2.3, 4.2, 5.3], "r²SCAN-D4": [2.0, 4.1, 5.2], "ωB97M(2)": [2.2, 4.2, 5.3], "CCSD(T)": [2.1, 4.1, 5.3]}}}}, "simulated_growth": {"about": "Simulated every 25 °C. Growth is the metal's atoms a nm² in the last cycle, and counts from 0.15. It's unlimited, as in chemical vapour deposition, if it's over 30 or if a dose of the precursor by itself still deposits over a quarter as much after 200 to 1,900 s of it, on the shared steps, which lack any traps or routes that this cycle's add. That deposit may then still be changing, by tenfold or more. What one reactant deposits otherwise is named at about that share, and etching is a net loss of the metal. Such rates assume an endless supply of gas. Self-limited growth needn't be saturated, since the cycle may clear the residues that stop a reactant by itself. A window is where growth is self-limited, the metal's share of the deposit is within 9 at.% of the film's, the precursor doesn't go on depositing with its residues, and no foreign solid is named. One is named only if it's favoured at the end of every dose (in unlimited growth, of the precursor's), among the elements and the incomplete set of compounds, nearly all binary, that were calculated. The face also has to hold over one atom a nm² of each of its foreign elements, even if only in whole ligands, so a solid may be favoured within a window too. Of several, the one that gains most for each of its atoms is named, though another may be more stable. All four functionals put every checked deposition from a halide, a carbonyl or RuO4 too far uphill, by about half of its enthalpy's mean size, so a lack of growth, or etching, may be false even where they agree.", "doubt": "The precursor's carbon has no sink in the model's main runs, so any that stays shuts the face, and limits the growth by assumption. A lack of deposition by the precursor alone, or a window's upper end, is therefore no sign that it's stable. In the other limit, if its carbon can also become graphite with no barrier, which may be too easy, the precursor alone first goes on depositing at 375 °C in rev-vdW-DF2. Only bare C atoms and chains become graphite, so any other fragments can jam the face, and delay that by over 100 K.", "rev-vdW-DF2": {"outcomes": {"50 °C": "no growth of Rh, with solid C favoured", "75 °C": "no growth of Rh, with solid RhAl favoured; the co-reactant by itself, from the clean face, goes on depositing its own metal", "100 to 650 °C": "the cycles deposit an excess of the co-reactant's metal, with solid RhAl favoured; the co-reactant by itself, from the clean face, goes on depositing its own metal"}, "°C": [100, 150, 200, 250, 300, 350, 400], "Rh in a cycle": [0, 0, 0, 0, 0, 0, 0], "Al in a cycle": [5.0, 220, 4600, 55000, 420000, 2400000, 10000000], "Rh from the precursor alone, with no sink for its carbon": [0, 0, 0, 0, 0, 0, 0], "Rh from the precursor alone, if its residues can form solids, and its carbon graphite, with no barrier": [0, 0, 0, 0, 0, 0, 2.6], "atoms from AlH3(N(CH3)3) alone, in one dose after a long exposure of the clean face": [5.7, 220, 4600, 55000, 420000, 2400000, 10000000], "C left in broken ligands by its first dose": [12, 18, 19, 18, 18, 18, 18], "at_75_°C_where_the_cycles_give_no_growth": {"left_on_each_nm2": {"Al*": 16, "Al(N(CH3)3)*": 3.2, "CO*": 2.9, "CH3C*": 2.0}, "most_limiting_step": "The face is still slowly filling with C and O, of which the doses remove less than they bring."}}, "r²SCAN+rVV10": {"outcomes": {"50 to 100 °C": "no growth of Rh, with solid C favoured", "125 °C": "no growth of Rh, with solid RhAl favoured; the co-reactant by itself, from the clean face, goes on depositing its own metal", "150 to 650 °C": "the cycles deposit an excess of the co-reactant's metal, with solid RhAl favoured; the co-reactant by itself, from the clean face, goes on depositing its own metal"}, "°C": [100, 150, 200, 250, 300, 350, 400], "Rh in a cycle": [0, 0, 0, 0, 0, 0, 0], "Al in a cycle": [0, 5.3, 160, 2600, 26000, 190000, 960000], "Rh from the precursor alone, with no sink for its carbon": [0, 0, 0, 0, 0, 0, 0], "Rh from the precursor alone, if its residues can form solids, and its carbon graphite, with no barrier": [0.0059, 0, 0, 0, 0, 0, 2.4], "atoms from AlH3(N(CH3)3) alone, in one dose after a long exposure of the clean face": [0.094, 6.7, 160, 2600, 26000, 190000, 960000], "C left in broken ligands by its first dose": [17, 18, 18, 18, 18, 18, 18], "at_125_°C_where_the_cycles_give_no_growth": {"left_on_each_nm2": {"Al*": 16, "Al(N(CH3)3)*": 3.4, "H*": 2.4, "CO*": 2.2}, "most_limiting_step": "None was confirmed. Making CHC* + CH* → CHCHC* ten times faster both ways raises the growth a few cycles later from 0.00018 to 0.00034, the most of 25 tried that pile up no residue, but that gain fades. Over the last 20 of 200 more cycles the mean growth is 0.00027 with that haste, and 0.00024 without. No other step was followed so long."}}, "optB88-vdW": {"outcomes": {"50 °C": "no growth of Rh, with solid RhAl favoured; the co-reactant by itself, from the clean face, goes on depositing its own metal", "75 to 150 °C": "the cycles deposit an excess of the co-reactant's metal, with solid RhAl favoured; the co-reactant by itself, from the clean face, goes on depositing its own metal", "175 to 375 °C": "the cycles deposit an excess of the co-reactant's metal, with solid AlN favoured; the co-reactant by itself, from the clean face, goes on depositing its own metal", "400 to 650 °C": "the cycles deposit an excess of the co-reactant's metal, with solid RhAl favoured; the co-reactant by itself, from the clean face, goes on depositing its own metal"}, "°C": [100, 150, 200, 250, 300, 350, 400], "Rh in a cycle": [0, 0, 0, 0, 0, 0, 0], "Al in a cycle": [15, 620, 12000, 130000, 910000, 4800000, 11000000], "Rh from the precursor alone, with no sink for its carbon": [0.018, 0, 0, 0, 0, 0, 0], "Rh from the precursor alone, if its residues can form solids, and its carbon graphite, with no barrier": [0.021, 0, 0, 0, 0, 0, 0], "atoms from AlH3(N(CH3)3) alone, in one dose after a long exposure of the clean face": [16, 620, 12000, 130000, 910000, 4800000, 11000000], "C left in broken ligands by its first dose": [14, 17, 22, 21, 20, 20, 19], "at_50_°C_where_the_cycles_give_no_growth": {"left_on_each_nm2": {"Al*": 15, "Al(N(CH3)3)*": 3.4, "CO*": 1.6, "CH*": 1.2}, "most_limiting_step": "Rh(cyclo[CH2CH2CHCHCH2CHCHCH])* → Rh* + cyclo[CH2CH2CHCHCH2CHCHCH]*, in the dose and purge of AlH3(N(CH3)3). Its barrier on the bare face is 1.21 eV. Made ten times faster both ways, it raises the growth a few cycles later from 0.0003 to 0.0029, the most of 24 tried that pile up no residue. Over the last 20 of 200 more cycles the mean growth is 0.0019 with that haste, and 0.00027 without. It makes a bare adatom, which real growth may not need."}}, "RPBE": {"outcomes": {"50 to 75 °C": "no growth of Rh, with solid RhAl favoured", "100 °C": "no growth of Rh, with solid RhAl favoured; the co-reactant by itself, from the clean face, goes on depositing its own metal", "125 to 650 °C": "the cycles deposit an excess of the co-reactant's metal, with solid RhAl favoured; the co-reactant by itself, from the clean face, goes on depositing its own metal"}, "°C": [100, 150, 200, 250, 300, 350, 400], "Rh in a cycle": [0, 0, 0, 0, 0, 0, 0], "Al in a cycle": [0.64, 37, 940, 13000, 110000, 710000, 3300000], "Rh from the precursor alone, with no sink for its carbon": [0, 0, 0, 0, 0, 0, 0], "Rh from the precursor alone, if its residues can form solids, and its carbon graphite, with no barrier": [0, 0, 0, 0, 0, 0, 0], "atoms from AlH3(N(CH3)3) alone, in one dose after a long exposure of the clean face": [0.64, 37, 940, 13000, 110000, 710000, 3300000], "C left in broken ligands by its first dose": [0, 0, 0, 0, 0, 0, 0], "at_100_°C_where_the_cycles_give_no_growth": {"left_on_each_nm2": {"Al*": 16, "Al(N(CH3)3)*": 3.4}}}, "rev-vdW-DF2, if every adsorbate crowds every other": {"50 to 150 °C": "no growth of Rh, with solid C favoured", "175 to 300 °C": "no growth of Rh, with solid RhAl favoured", "325 to 600 °C": "no growth of Rh, with solid C favoured", "625 to 650 °C": "no growth of Rh, with solid RhAl favoured"}}, "one_simulated_cycle": {"about": "Cycle 7 of rev-vdW-DF2's simulation at 400 °C, on each nm². Only the largest amounts are given.", "doses": [{"dose": "Rh(acac)(cod)", "gases_given_off_less_taken_up": {}, "left_after_its_purge": {"Al*": 16, "CCHCHCHC*": 3.4, "Al(N(CH3)3)*": 3.1, "AlH*": 0.57, "CCHCHC*": 0.47}}, {"dose": "AlH3(N(CH3)3)", "gases_given_off_less_taken_up": {"H2(g)": 15000000, "AlH3(N(CH3)3)(g)": -10000000, "N(CH3)3(g)": 10000000, "CH4(g)": 1.2, "HCN(g)": 0.73, "C2H4(g)": 0.012}, "left_after_its_purge": {"Al*": 16, "CCHCHCHC*": 3.5, "Al(N(CH3)3)*": 3.1, "AlH*": 0.57, "CCHCHC*": 0.46}}]}, "simulated_window_up_to_400_°C": {"rev-vdW-DF2": "none", "r²SCAN+rVV10": "none", "optB88-vdW": "none", "RPBE": "none", "agreement": "No functional has one.", "rev-vdW-DF2, if every adsorbate crowds every other": "none", "rev-vdW-DF2, if the steps whose tops weren't found have no barrier": "none"}}